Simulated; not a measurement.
{"series": "dissociative adsorption, as the crystal changes (reaction: PH₃(g) → PH₂* + H*; face: (001)-2×1; cover of the other sites: none; site: the two atoms of one dimer; strain: strained by −3.0% in its plane)", "what_changes": "the crystal", "about": "These values are gathered from the members' own records, and the series may have further members that aren't given here. A pair of members is compared in the methods that have both. The methods disagree on it if two put it in opposite orders, each by more than any stated margin, and it's otherwise too close to tell if one is within that margin. Signs are counted likewise. A percentage is null where the mean size is within the margin. Agreement between methods doesn't show that they're right.", "quantities": [{"quantity": "the barrier from the lowest earlier minimum on the surface to the saddle, in eV", "methods_and_checks": ["Plane-wave PAW DFT on slabs in the DFT code, with no zero-point terms. A learned potential proposed the structures, r²SCAN+rVV10 converged them, and any other method is a single point on those. This sort of step missed our check against measurements. Against 3 measured activation energies of hydrides' and HCl's sticking on Si(001) and Ge(001), with zero-point terms added and the lowest of our mechanisms for each, r²SCAN+rVV10 was off by 0.33 eV on average (98% of their mean size), and too low in each. On the same structures the error was 0.26 eV (77%) in HSE06-D3(BJ), 0.21 eV (62%) in rev-vdW-DF2, 0.19 eV (57%) in RPBE. An apparent activation energy of sticking is only a rough measure of the saddle's energy from the gas. RPBE has no dispersion term, so can put a state that dispersion binds, as it does a large adsorbed molecule, far too high. The methods' agreement is therefore also counted without it."], "members": [{"member": "Ge, at the two atoms of one dimer (bare Ge and bare Ge)", "r²SCAN+rVV10": 0.92, "HSE06-D3(BJ)": 1.05, "rev-vdW-DF2": 0.95, "RPBE": 0.93}, {"member": "Si, at the two atoms of one dimer (bare Si and bare Si)", "r²SCAN+rVV10": 0.78, "HSE06-D3(BJ)": 0.89, "rev-vdW-DF2": 0.75, "RPBE": 0.72}], "agreement": {"margin": 0.03, "all methods but RPBE": {"on_each_member's_sign": {"agree": 2, "disagree": 0}, "on_each_pair's_order": {"agree": 1, "disagree": 0}}, "all methods": {"on_each_member's_sign": {"agree": 2, "disagree": 0}, "on_each_pair's_order": {"agree": 1, "disagree": 0}}, "HSE06-D3(BJ) against r²SCAN+rVV10": {"on_each_member's_sign": {"agree": 2, "disagree": 0}, "on_each_pair's_order": {"agree": 1, "disagree": 0}, "mean_difference": 0.12, "mean_absolute_difference_as_percent_of_the_mean_size": 14.1, "mean_absolute_difference_in_changes_between_members_as_percent_of_their_mean_size": 14.3}, "rev-vdW-DF2 against r²SCAN+rVV10": {"on_each_member's_sign": {"agree": 2, "disagree": 0}, "on_each_pair's_order": {"agree": 1, "disagree": 0}, "mean_difference": 0.0, "mean_absolute_difference_as_percent_of_the_mean_size": 3.5, "mean_absolute_difference_in_changes_between_members_as_percent_of_their_mean_size": 42.9}, "RPBE against r²SCAN+rVV10": {"on_each_member's_sign": {"agree": 2, "disagree": 0}, "on_each_pair's_order": {"agree": 1, "disagree": 0}, "mean_difference": -0.025, "mean_absolute_difference_as_percent_of_the_mean_size": 4.1, "mean_absolute_difference_in_changes_between_members_as_percent_of_their_mean_size": 50.0}}}, {"quantity": "the largest rise on the whole way from the reactants to the products, any desorption included, in eV", "methods_and_checks": ["Plane-wave PAW DFT on slabs in the DFT code, with no zero-point terms. A learned potential proposed the structures, r²SCAN+rVV10 converged them, and any other method is a single point on those. This sort of step missed our check against measurements. Against 3 measured activation energies of hydrides' and HCl's sticking on Si(001) and Ge(001), with zero-point terms added and the lowest of our mechanisms for each, r²SCAN+rVV10 was off by 0.33 eV on average (98% of their mean size), and too low in each. On the same structures the error was 0.26 eV (77%) in HSE06-D3(BJ), 0.21 eV (62%) in rev-vdW-DF2, 0.19 eV (57%) in RPBE. An apparent activation energy of sticking is only a rough measure of the saddle's energy from the gas. RPBE has no dispersion term, so can put a state that dispersion binds, as it does a large adsorbed molecule, far too high. The methods' agreement is therefore also counted without it."], "members": [{"member": "Ge, at the two atoms of one dimer (bare Ge and bare Ge)", "r²SCAN+rVV10": 0.92, "HSE06-D3(BJ)": 1.05, "rev-vdW-DF2": 0.95, "RPBE": 0.93}, {"member": "Si, at the two atoms of one dimer (bare Si and bare Si)", "r²SCAN+rVV10": 0.78, "HSE06-D3(BJ)": 0.89, "rev-vdW-DF2": 0.75, "RPBE": 0.72}], "agreement": {"margin": 0.03, "all methods but RPBE": {"on_each_member's_sign": {"agree": 2, "disagree": 0}, "on_each_pair's_order": {"agree": 1, "disagree": 0}}, "all methods": {"on_each_member's_sign": {"agree": 2, "disagree": 0}, "on_each_pair's_order": {"agree": 1, "disagree": 0}}, "HSE06-D3(BJ) against r²SCAN+rVV10": {"on_each_member's_sign": {"agree": 2, "disagree": 0}, "on_each_pair's_order": {"agree": 1, "disagree": 0}, "mean_difference": 0.12, "mean_absolute_difference_as_percent_of_the_mean_size": 14.1, "mean_absolute_difference_in_changes_between_members_as_percent_of_their_mean_size": 14.3}, "rev-vdW-DF2 against r²SCAN+rVV10": {"on_each_member's_sign": {"agree": 2, "disagree": 0}, "on_each_pair's_order": {"agree": 1, "disagree": 0}, "mean_difference": 0.0, "mean_absolute_difference_as_percent_of_the_mean_size": 3.5, "mean_absolute_difference_in_changes_between_members_as_percent_of_their_mean_size": 42.9}, "RPBE against r²SCAN+rVV10": {"on_each_member's_sign": {"agree": 2, "disagree": 0}, "on_each_pair's_order": {"agree": 1, "disagree": 0}, "mean_difference": -0.025, "mean_absolute_difference_as_percent_of_the_mean_size": 4.1, "mean_absolute_difference_in_changes_between_members_as_percent_of_their_mean_size": 50.0}}}, {"quantity": "the saddle's energy from the gas, in eV", "methods_and_checks": ["Plane-wave PAW DFT on slabs in the DFT code, with no zero-point terms. A learned potential proposed the structures, r²SCAN+rVV10 converged them, and any other method is a single point on those. This sort of step missed our check against measurements. Against 3 measured activation energies of hydrides' and HCl's sticking on Si(001) and Ge(001), with zero-point terms added and the lowest of our mechanisms for each, r²SCAN+rVV10 was off by 0.33 eV on average (98% of their mean size), and too low in each. On the same structures the error was 0.26 eV (77%) in HSE06-D3(BJ), 0.21 eV (62%) in rev-vdW-DF2, 0.19 eV (57%) in RPBE. An apparent activation energy of sticking is only a rough measure of the saddle's energy from the gas. RPBE has no dispersion term, so can put a state that dispersion binds, as it does a large adsorbed molecule, far too high. The methods' agreement is therefore also counted without it."], "members": [{"member": "Ge, at the two atoms of one dimer (bare Ge and bare Ge)", "r²SCAN+rVV10": -0.13, "HSE06-D3(BJ)": -0.12, "rev-vdW-DF2": 0.12, "RPBE": 0.56}, {"member": "Si, at the two atoms of one dimer (bare Si and bare Si)", "r²SCAN+rVV10": -0.52, "HSE06-D3(BJ)": -0.57, "rev-vdW-DF2": -0.38, "RPBE": 0.04}], "agreement": {"margin": 0.03, "all methods but RPBE": {"on_each_member's_sign": {"agree": 1, "disagree": 1}, "on_each_pair's_order": {"agree": 1, "disagree": 0}}, "all methods": {"on_each_member's_sign": {"agree": 0, "disagree": 2}, "on_each_pair's_order": {"agree": 1, "disagree": 0}}, "HSE06-D3(BJ) against r²SCAN+rVV10": {"on_each_member's_sign": {"agree": 2, "disagree": 0}, "on_each_pair's_order": {"agree": 1, "disagree": 0}, "mean_difference": -0.02, "mean_absolute_difference_as_percent_of_the_mean_size": 9.2, "mean_absolute_difference_in_changes_between_members_as_percent_of_their_mean_size": 15.4}, "rev-vdW-DF2 against r²SCAN+rVV10": {"on_each_member's_sign": {"agree": 1, "disagree": 1}, "on_each_pair's_order": {"agree": 1, "disagree": 0}, "mean_difference": 0.195, "mean_absolute_difference_as_percent_of_the_mean_size": 60.0, "mean_absolute_difference_in_changes_between_members_as_percent_of_their_mean_size": 28.2}, "RPBE against r²SCAN+rVV10": {"on_each_member's_sign": {"agree": 0, "disagree": 2}, "on_each_pair's_order": {"agree": 1, "disagree": 0}, "mean_difference": 0.625, "mean_absolute_difference_as_percent_of_the_mean_size": 192.3, "mean_absolute_difference_in_changes_between_members_as_percent_of_their_mean_size": 33.3}}}, {"quantity": "the adsorption energy, in eV", "methods_and_checks": ["Plane-wave PAW DFT on slabs in the DFT code, with no zero-point terms. A learned potential proposed the structures, r²SCAN+rVV10 converged them, and any other method is a single point on those. This sort of step missed our check against measurements. Against 3 measured activation energies of hydrides' and HCl's sticking on Si(001) and Ge(001), with zero-point terms added and the lowest of our mechanisms for each, r²SCAN+rVV10 was off by 0.33 eV on average (98% of their mean size), and too low in each. On the same structures the error was 0.26 eV (77%) in HSE06-D3(BJ), 0.21 eV (62%) in rev-vdW-DF2, 0.19 eV (57%) in RPBE. An apparent activation energy of sticking is only a rough measure of the saddle's energy from the gas. RPBE has no dispersion term, so can put a state that dispersion binds, as it does a large adsorbed molecule, far too high. The methods' agreement is therefore also counted without it."], "members": [{"member": "Ge, at the two atoms of one dimer (bare Ge and bare Ge)", "r²SCAN+rVV10": -1.05, "HSE06-D3(BJ)": -1.17, "rev-vdW-DF2": -0.82, "RPBE": -0.38}, {"member": "Si, at the two atoms of one dimer (bare Si and bare Si)", "r²SCAN+rVV10": -1.3, "HSE06-D3(BJ)": -1.47, "rev-vdW-DF2": -1.14, "RPBE": -0.68}], "agreement": {"margin": 0.03, "all methods but RPBE": {"on_each_member's_sign": {"agree": 2, "disagree": 0}, "on_each_pair's_order": {"agree": 1, "disagree": 0}}, "all methods": {"on_each_member's_sign": {"agree": 2, "disagree": 0}, "on_each_pair's_order": {"agree": 1, "disagree": 0}}, "HSE06-D3(BJ) against r²SCAN+rVV10": {"on_each_member's_sign": {"agree": 2, "disagree": 0}, "on_each_pair's_order": {"agree": 1, "disagree": 0}, "mean_difference": -0.145, "mean_absolute_difference_as_percent_of_the_mean_size": 12.3, "mean_absolute_difference_in_changes_between_members_as_percent_of_their_mean_size": 20.0}, "rev-vdW-DF2 against r²SCAN+rVV10": {"on_each_member's_sign": {"agree": 2, "disagree": 0}, "on_each_pair's_order": {"agree": 1, "disagree": 0}, "mean_difference": 0.195, "mean_absolute_difference_as_percent_of_the_mean_size": 16.6, "mean_absolute_difference_in_changes_between_members_as_percent_of_their_mean_size": 28.0}, "RPBE against r²SCAN+rVV10": {"on_each_member's_sign": {"agree": 2, "disagree": 0}, "on_each_pair's_order": {"agree": 1, "disagree": 0}, "mean_difference": 0.645, "mean_absolute_difference_as_percent_of_the_mean_size": 54.9, "mean_absolute_difference_in_changes_between_members_as_percent_of_their_mean_size": 20.0}}}, {"quantity": "the reaction energy, in eV", "methods_and_checks": ["Plane-wave PAW DFT on slabs in the DFT code, with no zero-point terms. A learned potential proposed the structures, r²SCAN+rVV10 converged them, and any other method is a single point on those. This sort of step missed our check against measurements. Against 3 measured activation energies of hydrides' and HCl's sticking on Si(001) and Ge(001), with zero-point terms added and the lowest of our mechanisms for each, r²SCAN+rVV10 was off by 0.33 eV on average (98% of their mean size), and too low in each. On the same structures the error was 0.26 eV (77%) in HSE06-D3(BJ), 0.21 eV (62%) in rev-vdW-DF2, 0.19 eV (57%) in RPBE. An apparent activation energy of sticking is only a rough measure of the saddle's energy from the gas. RPBE has no dispersion term, so can put a state that dispersion binds, as it does a large adsorbed molecule, far too high. The methods' agreement is therefore also counted without it."], "members": [{"member": "Ge, at the two atoms of one dimer (bare Ge and bare Ge)", "r²SCAN+rVV10": -1.54, "HSE06-D3(BJ)": -1.6, "rev-vdW-DF2": -1.16, "RPBE": -0.76}, {"member": "Si, at the two atoms of one dimer (bare Si and bare Si)", "r²SCAN+rVV10": -2.31, "HSE06-D3(BJ)": -2.38, "rev-vdW-DF2": -2.08, "RPBE": -1.65}], "agreement": {"margin": 0.03, "all methods but RPBE": {"on_each_member's_sign": {"agree": 2, "disagree": 0}, "on_each_pair's_order": {"agree": 1, "disagree": 0}}, "all methods": {"on_each_member's_sign": {"agree": 2, "disagree": 0}, "on_each_pair's_order": {"agree": 1, "disagree": 0}}, "HSE06-D3(BJ) against r²SCAN+rVV10": {"on_each_member's_sign": {"agree": 2, "disagree": 0}, "on_each_pair's_order": {"agree": 1, "disagree": 0}, "mean_difference": -0.065, "mean_absolute_difference_as_percent_of_the_mean_size": 3.4, "mean_absolute_difference_in_changes_between_members_as_percent_of_their_mean_size": 1.3}, "rev-vdW-DF2 against r²SCAN+rVV10": {"on_each_member's_sign": {"agree": 2, "disagree": 0}, "on_each_pair's_order": {"agree": 1, "disagree": 0}, "mean_difference": 0.305, "mean_absolute_difference_as_percent_of_the_mean_size": 15.8, "mean_absolute_difference_in_changes_between_members_as_percent_of_their_mean_size": 19.5}, "RPBE against r²SCAN+rVV10": {"on_each_member's_sign": {"agree": 2, "disagree": 0}, "on_each_pair's_order": {"agree": 1, "disagree": 0}, "mean_difference": 0.72, "mean_absolute_difference_as_percent_of_the_mean_size": 37.4, "mean_absolute_difference_in_changes_between_members_as_percent_of_their_mean_size": 15.6}}}]}